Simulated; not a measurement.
{"formula": "C9H6CrO3", "space_group": "P2_1/m", "property": "point defect", "of": {"defect": "Cl on O's site", "site": ["O", "4f", 0.4275, 0.0631, 0.2759]}, "method": {"name": "HSE06 supercell at one k-point, with the atoms held where r²SCAN+rVV10 left them after a search in PBEsol, and corrected for its size", "program": "VASP 6.6.1, with our DFT code for the band gap and the permittivities, and pydefect 0.10.1 for the correction"}, "notes": ["Charges from +1 to −1 were calculated, in a supercell of 114 atoms whose images lie 9.4 Å apart. There, at one mean-value k-point, away from Γ, VASP relaxed eleven defect structures with PBEsol, and then, with r²SCAN+rVV10, the best at each charge that the defect held. A relaxation stops, often at its first step in the second functional, once it is predicted to gain under 4 meV more in the first or 8 meV in the second, and that gain is counted. One that runs out of steps may have up to 50 meV left. The size correction (after Kumagai and Oba) uses a static permittivity of 3.6 to 3.9 by axis. Of two sites it is on the one that is lowest at a charge of +1, by 0.04 eV in PBEsol. Its other charges were started only there, and on another site its levels may differ.", "Only the nearest neighbours are listed, so longer bonds may be left out.", "In such a compound of Cr, HSE06's gap may be too wide as well as too narrow, and the levels' depths err with it.", "The remaining notes are on the crystal's structure and ground state.", "In a crystal of molecules, the gap in r²SCAN+rVV10 was typically 35 to 45% narrower than by G₀W₀ in our tests."], "caution": "Some of these results are doubtful; see the notes after them.", "values": {"host_band_gap_eV": 4.17, "stable_charges": [1, 0, -1], "transition_levels": [{"charges": "+1/0", "above_valence_band_eV": 1.76, "below_conduction_band_eV": 2.41}, {"charges": "0/-1", "above_valence_band_eV": 3.64, "below_conduction_band_eV": 0.53}]}, "structure": {"cell": {"a": 5.878, "b": 10.782, "c": 6.422, "beta": 99.8}, "sites": [["Cr", "2e", 0.1669, 0.25, 0.4828], ["H", "4f", 0.1074, 0.0187, 0.7316], ["H", "4f", 0.2559, 0.6345, 0.3968], ["H", "4f", 0.4698, 0.1351, 0.8642], ["C", "2e", 0.944, 0.25, 0.2491], ["C", "4f", 0.099, 0.6843, 0.3358], ["C", "4f", 0.1053, 0.1192, 0.7369], ["C", "4f", 0.3115, 0.1851, 0.8108], ["C", "4f", 0.3252, 0.1347, 0.3592], ["O", "2e", 0.7957, 0.25, 0.1048], ["O", "4f", 0.4275, 0.0631, 0.2759]], "relaxed_in": "r²SCAN+rVV10", "starting_structure": "a measured one from the Crystallography Open Database"}, "ground_state": {"method": "r²SCAN+rVV10", "program": "our DFT code", "energy_above_hull_meV_per_atom": 354, "magnetic_order": "none"}, "notes_on_the_results": {"notes": ["VASP then ran HSE06 on three of the defect's structures and on the perfect cell, with the atoms held. Those are the states that were stable in r²SCAN or might become so, and the hybrid hasn't tested any other charge. The valence-band top is the perfect cell's highest level, moved by r²SCAN's step from its k-point to the true top, and the gap of 4.2 eV is HSE06's by our DFT code.", "As the Fermi level rises through the gap, the defect's charge goes from +1 to 0, then −1. (+1/0) lies 1.76 eV above the valence-band top and 2.41 eV below the conduction-band bottom. (0/−1) lies 3.64 eV above the valence-band top and 0.53 eV below the conduction-band bottom.", "Counting from the valence-band top, the study from r²SCAN+rVV10's energies, in the same gap, has (+1/0) at 1.62 eV; (0/−1) at 3.42 eV.", "At a charge of +1, it has 1 C at 1.61 Å, where O had 1 C at 1.16 Å, and lies 0.3 Å off the site. At a charge of 0, with one unpaired electron and 79% of the atoms' spin on one C and one Cr, it has 1 C at 1.69 Å, where O had 1 C at 1.16 Å, and lies 0.5 Å off the site. At a charge of −1, it has 1 C at 1.87 Å, where O had 1 C at 1.16 Å, and lies 0.6 Å off the site.", "At a charge of +1, HSE06 leaves a force of 0.9 eV/Å, net of any in the perfect cell, on an atom, so that state might gain up to some tenths of an eV by relaxing."], "on_the_method": {"known_error": "Twenty donors' levels were 0.13 eV from measured ones on average, but the eight deeper than 0.1 eV were 0.3 off and the worst 1.2."}}, "run_times": {"this_property": ["Our DFT code, r²SCAN single point, 2 runs (38 atoms): 7 s (36 k-points) and 11 s (108 k-points) on 16 vCPUs (AMD EPYC).", "Our DFT code, r²SCAN single point with band energies, 3 runs (38 atoms): from 8 s (36 k-points, bands at 38 k-points) to 16 s (36 k-points, bands at 87 k-points) on 16 vCPUs, summing to 35 s.", "Our DFT code, HSE06 single point with band energies (38 atoms, 20 k-points, bands at 2 k-points): 2.6 min on 16 vCPUs (Intel Xeon).", "Our DFT code, r²SCAN DFPT Γ-point phonons, permittivity and Born charges with their ground state (38 atoms, 36 k-points, further k-points of its own for the field's response): 2.1 min on 16 vCPUs (Intel Xeon).", "pydefect, finite-size charge corrections, 12 runs: 2 to 4 s each on 4 vCPUs, summing to 31 s.", "Its runs, timed or not, include those on the perfect crystal, and the semilocal search for the defect's structures."]}}